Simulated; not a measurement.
{"formula": "KPO3", "space_group": "Pnma", "property": "relaxed structure and formation energy", "method": {"name": "r²SCAN", "program": "dft", "known_error": "On oxides and halides in our tests, it missed measured formation enthalpies by 0.07 eV per atom and volumes by 1% on average. Its competing phases and elements may have used any of our builds. Put on one zero, their energies agreed within 0.13 meV per atom in nine of ten, but about one magnetic run in fifty ended in another state."}, "notes": ["A learned potential took the relaxation's first steps, and DFT finished it. No distortion of lower symmetry was looked for, except any that an order of spins or orbitals brings, so the crystal may be unstable against one.", "The hull is built from a list of measured and predicted phases of these elements, in the same method. Most of those were relaxed by a learned potential and then loosely by DFT, which in a few left the potential's cell as it was.", "A label such as O1 counts that element's sites, in the structure's order.", "The formation energy is relative to bcc K, black P (measured enthalpies usually start from red P or else from white P, which lies higher) and O₂ molecules.", "The gap in r²SCAN is typically 20 to 30% too narrow, by our tests."], "structure": {"cell": {"a": 4.451, "b": 5.832, "c": 12.434}, "sites": [["K", "4c", 0.2234, 0.25, 0.0918], ["P", "4c", 0.3286, 0.25, 0.8275], ["O", "4c", 0.1768, 0.25, 0.7094], ["O", "8d", 0.2316, 0.53, 0.384]], "relaxed_in": "r²SCAN", "before_relaxation": {"source": "a calculated one from the Materials Project", "space_group": "Pnma", "cell": {"a": 4.445, "b": 5.817, "c": 12.426}, "sites": [["K", "4c", 0.232, 0.25, 0.0925], ["P", "4c", 0.3195, 0.25, 0.8275], ["O", "4c", 0.1662, 0.25, 0.7101], ["O", "8d", 0.2399, 0.5297, 0.3839]]}}, "values": {"formation_energy_eV_per_atom": -2.437, "energy_above_hull_meV_per_atom": 13, "cohesive_energy_eV_per_atom": 4.99, "band_gap_eV": 5.69, "gap_is_direct": true, "least_direct_gap_eV": 5.69, "density_g_per_cm3": 2.43, "volume_Å3_per_atom": 16.14, "magnetic_order": "none", "dimensions_of_bonding": 3, "is_polar": false, "nearest_neighbours_Å": {"P–O": 1.49, "K–O": 2.75}, "neighbours": {"K": "8 O (6 at 2.75 to 2.89 and 2 at 3.29 Å)", "P": "4 O (2 at 1.49 and 2 at 1.62 Å)", "O1": "2 P at 1.62 Å (131° apart) and 2 K at 3.29 Å", "O2": "1 P at 1.49 Å and 3 K (1 at 2.75, 1 at 2.81 and 1 at 2.89 Å)"}, "shortest_distances_of_other_pairs_Å": {"K–P": 3.32}, "lowest_mixture_of_other_formulas": [{"formula": "K5P3O10", "space_group": "C2/c", "share_of_atoms": 0.514, "formation_energy_eV_per_atom": -2.455, "structure_is_by_analogy": true}, {"formula": "K2P4O11", "space_group": "C2", "share_of_atoms": 0.486, "formation_energy_eV_per_atom": -2.324, "structure_is_from": "our own calculations"}], "energy_above_that_mixture_meV_per_atom": -45}, "measured": ["Measured on KPO3 (phase not stated): density 2.39 g/cm³.", "Measured on KPO3 (phase not stated): density 2.393 g/cm³.", "Measured on KPO3 (monoclinic, P21/c): formation enthalpy -1246 kJ/mol.", "Measured on KPO3 (monoclinic, P21/c): formation enthalpy -1246 kJ/mol, or -2.583 eV/atom.", "Measured: volume 17.11 Å³/atom (diffraction)."], "notes_on_the_results": {"notes": ["Through its 4 O, P shares corners with 2 P (P–O–P 131°). That count leaves out K.", "The crystal lies 13 meV per atom above another structure of this formula, one from the Materials Project in space group P2_1/c. That structure has a formation energy of −2.450 eV per atom and 16.2 Å³ per atom, and is listed with 40 atoms in its primitive cell. On its own mesh of k-points, that structure's gap is 5.9 eV in r²SCAN.", "No moments survive from a start with parallel spins.", "The band gap is direct, at Γ."]}, "run_times": {"relaxation_and_ground_state": ["r²SCAN single point (20 atoms, 40 k-points, spin-polarised): 10 s on 16 vCPUs (Intel Xeon).", "r²SCAN single point (20 atoms, 120 k-points): 13 s on 4 vCPUs (Intel Xeon 6975P-C).", "r²SCAN relaxation (20 atoms, 40 k-points, 6 steps): 16 s on 4 vCPUs (Intel Xeon 6975P-C).", "r²SCAN single point with band energies, 3 runs (20 atoms, 36 k-points): from 6 s (bands at 6 k-points) to 17 s (bands at 72 k-points) on 4 vCPUs, summing to 33 s.", "Together these used 6.8 vCPU-minutes."]}}